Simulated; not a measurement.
{"material": "monolayer antimonene on Mg(10-10)", "family": "contacts to monolayer semiconductors", "design": {"channel": "antimonene", "contact": "Mg", "face": "(10-10)"}, "system": "monolayer antimonene on Mg(10-10)", "channel": "antimonene", "contact": "Mg", "contact_structure": "hcp", "contact_face": "(10-10)", "method": "One unstrained sheet on a slab of the contact, relaxed in r²SCAN+rVV10 by our DFT code, with 0.1 eV of Gaussian smearing, from a structure that the learned potential PET-MAD had chosen and relaxed. The Fermi level and the electrostatic potential are from r²SCAN+rVV10 single points in our DFT code. The work of separation is from r²SCAN+rVV10 single points on the whole and its two parts, in our DFT code. The free sheet's HSE06 band edges, from our DFT code, with corrections for spin–orbit coupling and the k-mesh from r²SCAN+rVV10 in VASP 6.6.1 (our patched build), are placed by the electrostatic potential at the sheet's innermost atoms. The values are the cells' weighted mean. The sheet can shift the work function even of this contact's underside, so that is taken from a single point on each bare slab, with the contact's atoms left in place, in r²SCAN+rVV10 in our DFT code. The change in the vacuum level is counted from that bare underside too, so it includes any change that the sheet makes by moving the contact's top atoms.", "check_against_measurements": {"summary": "Against published spectra of 18 monolayers on clean conductors (such as those of Bruix et al.), hole barriers were 0.20 eV off (root mean square, and 0.64 at worst), and the change from one channel to another 0.13 eV off, while three monolayer transistors' electron barriers (Xing et al. and Liu et al.) were 0.16 to 0.63 eV under the calculated ones. The change from one contact to another is much less sure: in those spectra it was 0.23 eV off, no better than predicting no change (0.20), and in devices, mostly of thicker flakes that were calculated as one sheet, it was 0.34 eV off against 0.42, a gain that rests on one laboratory's series, with only 5 of 14 large calculated changes measured at half their size or more. One more measured contact gave no result, as its relaxation didn't settle. A later comparison, with one spectrum each of MoSSe, WSSe, PtTe₂, phosphorene, arsenene and PbI₂ (such as that of Sakano et al.), was worse: their hole barriers were 0.38 eV off (0.73 for phosphorene), and a change of channel 0.41 eV, against 0.73 for predicting none. Beyond those, only the dichalcogenides of Mo and W, PtSe₂, InSe and GaSe were compared. The other properties, the metallic compounds and most of the other contacts weren't.", "properties": {"electron barrier": {"bar": "missed, with an error of 0.23 eV in a change of contact in spectra, against 0.20 for predicting no change, though it met the bar in devices and, over all the spectra, for a change of channel", "least_change_taken_as_resolved": "0.45 eV"}, "hole barrier": {"bar": "missed, with an error of 0.23 eV in a change of contact in spectra, against 0.20 for predicting no change, though it met the bar in devices and, over all the spectra, for a change of channel", "least_change_taken_as_resolved": "0.45 eV"}}, "failed": {"a barrier's change between two contacts, against spectra": "an error in a change of 0.23 eV, against a bar of 0.40 and 0.20 for predicting no change, though it beat that against devices"}}, "limits": "This is an ideal, clean and static contact to an undoped sheet, unlike a metal that is evaporated straight onto one. The free sheet's edges are moved rigidly, which leaves out the contact's screening of the gap and the mixing of their states. Barriers read from transistors can be far lower. Only pure Fe, Co and Ni have spin, and no charge density wave is looked for, though a contact's free top layer can relax into one. A thin slab's work function and the change in its vacuum level swing with its thickness, and the sheet can settle differently on each slab. Here the two slabs' changes are 0.04 eV apart (1.0% of the work function).", "caution": "Some of these results are doubtful; see the notes after them.", "definitions": "The electron barrier is the sheet's conduction edge less the Fermi level, and the hole barrier the Fermi level less its valence edge. The spacing is between the two facing planes of atoms. The work of separation parts the two without letting either relax.", "free_sheet": {"structure": "buckled honeycomb", "lattice_A": [4.071, 4.071], "ionisation_energy_eV": 4.9, "electron_affinity_eV": 3.431}, "values": {"electron_barrier_eV": 0.79, "hole_barrier_eV": 0.679, "work_function_of_slab_underside_eV": 3.608, "vacuum_level_change_on_adding_sheet_eV": 0.533, "rigid_work_of_separation_J_per_m2": 1.063, "spacing_between_outer_planes_A": 2.298}, "cells": [{"contact_thickness": "8 planes", "contact_strains": [0.0294, -0.0253], "area_A2": 114.8, "weight": 0.5, "values": {"electron_barrier_eV": 0.794, "hole_barrier_eV": 0.675, "work_function_of_slab_underside_eV": 3.596, "vacuum_level_change_on_adding_sheet_eV": 0.551, "rigid_work_of_separation_J_per_m2": 1.043, "spacing_between_outer_planes_A": 2.299}, "largest_force_eV_per_A": 0.039, "structure_from_learned_potential": {"cell_A": [[-2.035, 10.576, 0.0], [-10.177, -3.525, 0.0], [0.0, 0.0, 27.512]], "symbols": ["Sb", "Sb", "Sb", "Sb", "Sb", "Sb", "Sb", "Sb", "Sb", "Sb", "Sb", "Sb", "Sb", "Sb", "Sb", "Sb", "Mg", "Mg", "Mg", "Mg", "Mg", "Mg", "Mg", "Mg", "Mg", "Mg", "Mg", "Mg", "Mg", "Mg", "Mg", "Mg", "Mg", "Mg", "Mg", "Mg", "Mg", "Mg", "Mg", "Mg", "Mg", "Mg", "Mg", "Mg", "Mg", "Mg", "Mg", "Mg", "Mg", "Mg", "Mg", "Mg", "Mg", "Mg", "Mg", "Mg", "Mg", "Mg", "Mg", "Mg", "Mg", "Mg", "Mg", "Mg", "Mg", "Mg", "Mg", "Mg", "Mg", "Mg", "Mg", "Mg"], "positions_A": [[-19.657, 7.666, 18.763], [-17.684, 9.46, 19.879], [-22.003, 11.185, 19.139], [-19.569, 12.577, 19.727], [-15.727, 8.291, 18.06], [-14.044, 9.336, 20.257], [-18.687, 10.865, 17.543], [-15.934, 12.576, 19.044], [-20.98, 14.13, 17.675], [-18.172, 16.073, 18.52], [-11.906, 7.908, 19.018], [-9.374, 8.642, 20.103], [-13.408, 11.447, 18.383], [-11.55, 12.179, 20.512], [-15.412, 15.241, 18.104], [-14.009, 16.04, 20.501], [0.065, 0.001, 16.149], [-1.94, 2.528, 15.958], [-6.107, -0.583, 16.163], [-4.109, 5.033, 16.177], [-8.196, 1.965, 16.088], [-6.185, 7.512, 16.031], [-10.144, 4.534, 16.173], [-2.998, 7.76, 15.122], [-3.043, -0.308, 15.219], [-9.23, 7.358, 14.942], [-5.064, 2.207, 15.192], [-9.13, -0.758, 15.145], [-7.192, 4.852, 14.988], [-11.161, 1.77, 15.19], [-11.194, 5.792, 13.336], [-1.018, 1.259, 13.336], [-5.088, -1.763, 13.336], [-3.053, 3.777, 13.336], [-7.124, 0.755, 13.336], [-5.088, 6.295, 13.336], [-9.159, 3.274, 13.336], [-2.035, 6.547, 12.422], [-4.071, 9.065, 12.422], [-8.141, 6.043, 12.422], [-4.071, 1.007, 12.422], [-8.141, -2.014, 12.422], [-6.106, 3.525, 12.422], [-10.177, 0.504, 12.422], [-10.177, 4.532, 10.556], [0.0, 0.0, 10.556], [-6.106, 7.554, 10.556], [-2.035, 2.518, 10.556], [-6.106, -0.504, 10.556], [-4.071, 5.036, 10.556], [-8.141, 2.014, 10.556], [-1.018, 5.288, 9.702], [-3.053, 7.806, 9.702], [-7.124, 4.784, 9.702], [-3.053, -0.252, 9.702], [-9.159, 7.302, 9.702], [-5.088, 2.266, 9.702], [-9.159, -0.755, 9.702], [-9.159, 3.274, 7.785], [-11.194, 5.792, 7.785], [-5.088, 6.295, 7.785], [-1.018, 1.259, 7.785], [-5.088, -1.763, 7.785], [-3.053, 3.777, 7.785], [-7.124, 0.755, 7.785], [-10.177, 0.504, 7.0], [-2.035, 6.547, 7.0], [-6.106, 3.525, 7.0], [-4.071, 9.065, 7.0], [-8.141, 6.043, 7.0], [-4.071, 1.007, 7.0], [-8.141, -2.014, 7.0]]}, "structure_after_dft": {"cell_A": [[-2.035, 10.576, 0.0], [-10.177, -3.525, 0.0], [0.0, 0.0, 27.512]], "symbols": ["Sb", "Sb", "Sb", "Sb", "Sb", "Sb", "Sb", "Sb", "Sb", "Sb", "Sb", "Sb", "Sb", "Sb", "Sb", "Sb", "Mg", "Mg", "Mg", "Mg", "Mg", "Mg", "Mg", "Mg", "Mg", "Mg", "Mg", "Mg", "Mg", "Mg", "Mg", "Mg", "Mg", "Mg", "Mg", "Mg", "Mg", "Mg", "Mg", "Mg", "Mg", "Mg", "Mg", "Mg", "Mg", "Mg", "Mg", "Mg", "Mg", "Mg", "Mg", "Mg", "Mg", "Mg", "Mg", "Mg", "Mg", "Mg", "Mg", "Mg", "Mg", "Mg", "Mg", "Mg", "Mg", "Mg", "Mg", "Mg", "Mg", "Mg", "Mg", "Mg"], "positions_A": [[-19.533, 7.164, 18.706], [-17.478, 8.823, 19.776], [-21.765, 10.708, 19.055], [-19.375, 12.114, 19.653], [-15.264, 7.694, 18.342], [-13.705, 8.568, 20.621], [-18.43, 10.389, 17.507], [-15.739, 12.004, 19.226], [-20.681, 13.737, 17.649], [-17.814, 15.531, 18.873], [-11.572, 7.338, 19.181], [-9.05, 8.23, 20.14], [-13.246, 10.729, 18.812], [-11.24, 11.819, 20.557], [-15.147, 14.637, 18.338], [-13.636, 15.473, 20.65], [0.038, -0.003, 16.191], [-1.976, 2.491, 16.116], [-6.117, -0.53, 16.029], [-4.04, 4.97, 16.293], [-8.265, 1.94, 16.092], [-6.095, 7.578, 16.146], [-10.176, 4.536, 16.184], [-3.012, 7.795, 15.166], [-3.023, -0.288, 15.142], [-9.23, 7.359, 14.977], [-5.02, 2.179, 15.073], [-9.186, -0.772, 15.133], [-7.165, 4.845, 15.089], [-11.203, 1.763, 15.123], [-11.194, 5.792, 13.322], [-1.018, 1.259, 13.322], [-5.088, -1.763, 13.322], [-3.053, 3.777, 13.322], [-7.124, 0.755, 13.322], [-5.088, 6.295, 13.322], [-9.159, 3.274, 13.322], [-2.035, 6.547, 12.391], [-4.071, 9.065, 12.391], [-8.141, 6.043, 12.391], [-4.071, 1.007, 12.391], [-8.141, -2.014, 12.391], [-6.106, 3.525, 12.391], [-10.177, 0.504, 12.391], [-10.177, 4.532, 10.497], [0.0, 0.0, 10.497], [-6.106, 7.554, 10.497], [-2.035, 2.518, 10.497], [-6.106, -0.504, 10.497], [-4.071, 5.036, 10.497], [-8.141, 2.014, 10.497], [-1.018, 5.288, 9.651], [-3.053, 7.806, 9.651], [-7.124, 4.784, 9.651], [-3.053, -0.252, 9.651], [-9.159, 7.302, 9.651], [-5.088, 2.266, 9.651], [-9.159, -0.755, 9.651], [-9.159, 3.274, 7.712], [-11.194, 5.792, 7.712], [-5.088, 6.295, 7.712], [-1.018, 1.259, 7.712], [-5.088, -1.763, 7.712], [-3.053, 3.777, 7.712], [-7.124, 0.755, 7.712], [-10.177, 0.504, 6.922], [-2.035, 6.547, 6.922], [-6.106, 3.525, 6.922], [-4.071, 9.065, 6.922], [-8.141, 6.043, 6.922], [-4.071, 1.007, 6.922], [-8.141, -2.014, 6.922]]}}, {"contact_thickness": "10 planes", "contact_strains": [0.0294, -0.0253], "area_A2": 114.8, "weight": 0.5, "values": {"electron_barrier_eV": 0.787, "hole_barrier_eV": 0.682, "work_function_of_slab_underside_eV": 3.621, "vacuum_level_change_on_adding_sheet_eV": 0.515, "rigid_work_of_separation_J_per_m2": 1.083, "spacing_between_outer_planes_A": 2.298}, "largest_force_eV_per_A": 0.032, "structure_from_learned_potential": {"cell_A": [[-2.035, 10.576, 0.0], [-10.177, -3.525, 0.0], [0.0, 0.0, 30.282]], "symbols": ["Sb", "Sb", "Sb", "Sb", "Sb", "Sb", "Sb", "Sb", "Sb", "Sb", "Sb", "Sb", "Sb", "Sb", "Sb", "Sb", "Mg", "Mg", "Mg", "Mg", "Mg", "Mg", "Mg", "Mg", "Mg", "Mg", "Mg", "Mg", "Mg", "Mg", "Mg", "Mg", "Mg", "Mg", "Mg", "Mg", "Mg", "Mg", "Mg", "Mg", "Mg", "Mg", "Mg", "Mg", "Mg", "Mg", "Mg", "Mg", "Mg", "Mg", "Mg", "Mg", "Mg", "Mg", "Mg", "Mg", "Mg", "Mg", "Mg", "Mg", "Mg", "Mg", "Mg", "Mg", "Mg", "Mg", "Mg", "Mg", "Mg", "Mg", "Mg", "Mg", "Mg", "Mg", "Mg", "Mg", "Mg", "Mg", "Mg", "Mg", "Mg", "Mg", "Mg", "Mg", "Mg", "Mg"], "positions_A": [[-19.611, 7.642, 21.515], [-17.641, 9.459, 22.58], [-21.942, 11.246, 21.893], [-19.472, 12.657, 22.37], [-15.684, 8.253, 20.802], [-14.014, 9.33, 22.996], [-18.681, 10.843, 20.238], [-15.879, 12.592, 21.737], [-20.973, 14.196, 20.391], [-18.092, 16.032, 21.299], [-11.861, 7.946, 21.745], [-9.33, 8.637, 22.876], [-13.368, 11.42, 21.092], [-11.533, 12.199, 23.206], [-15.309, 15.271, 20.89], [-13.919, 16.112, 23.282], [0.052, 0.026, 18.875], [-1.944, 2.539, 18.675], [-6.074, -0.588, 18.907], [-4.106, 5.016, 18.908], [-8.198, 1.962, 18.825], [-6.143, 7.511, 18.786], [-10.153, 4.573, 18.95], [-3.005, 7.768, 17.863], [-3.034, -0.309, 17.92], [-9.217, 7.352, 17.652], [-5.072, 2.194, 17.899], [-9.131, -0.766, 17.872], [-7.209, 4.867, 17.7], [-11.169, 1.8, 17.896], [-11.194, 5.792, 16.066], [-1.018, 1.259, 16.066], [-5.088, -1.763, 16.066], [-3.053, 3.777, 16.066], [-7.124, 0.755, 16.066], [-5.088, 6.295, 16.066], [-9.159, 3.274, 16.066], [-2.035, 6.547, 15.136], [-4.071, 9.065, 15.136], [-8.141, 6.043, 15.136], [-4.071, 1.007, 15.136], [-8.141, -2.014, 15.136], [-6.106, 3.525, 15.136], [-10.177, 0.504, 15.136], [-10.177, 4.532, 13.288], [0.0, 0.0, 13.288], [-6.106, 7.554, 13.288], [-2.035, 2.518, 13.288], [-6.106, -0.504, 13.288], [-4.071, 5.036, 13.288], [-8.141, 2.014, 13.288], [-1.018, 5.288, 12.423], [-3.053, 7.806, 12.423], [-7.124, 4.784, 12.423], [-3.053, -0.252, 12.423], [-9.159, 7.302, 12.423], [-5.088, 2.266, 12.423], [-9.159, -0.755, 12.423], [-9.159, 3.274, 10.53], [-11.194, 5.792, 10.53], [-5.088, 6.295, 10.53], [-1.018, 1.259, 10.53], [-5.088, -1.763, 10.53], [-3.053, 3.777, 10.53], [-7.124, 0.755, 10.53], [-10.177, 0.504, 9.701], [-2.035, 6.547, 9.701], [-6.106, 3.525, 9.701], [-4.071, 9.065, 9.701], [-8.141, 6.043, 9.701], [-4.071, 1.007, 9.701], [-8.141, -2.014, 9.701], [-8.141, 2.014, 7.763], [-10.177, 4.532, 7.763], [-4.071, 5.036, 7.763], [0.0, 0.0, 7.763], [-6.106, 7.554, 7.763], [-2.035, 2.518, 7.763], [-6.106, -0.504, 7.763], [-9.159, -0.755, 7.0], [-1.018, 5.288, 7.0], [-5.088, 2.266, 7.0], [-3.053, 7.806, 7.0], [-7.124, 4.784, 7.0], [-3.053, -0.252, 7.0], [-9.159, 7.302, 7.0]]}, "structure_after_dft": {"cell_A": [[-2.035, 10.576, 0.0], [-10.177, -3.525, 0.0], [0.0, 0.0, 30.282]], "symbols": ["Sb", "Sb", "Sb", "Sb", "Sb", "Sb", "Sb", "Sb", "Sb", "Sb", "Sb", "Sb", "Sb", "Sb", "Sb", "Sb", "Mg", "Mg", "Mg", "Mg", "Mg", "Mg", "Mg", "Mg", "Mg", "Mg", "Mg", "Mg", "Mg", "Mg", "Mg", "Mg", "Mg", "Mg", "Mg", "Mg", "Mg", "Mg", "Mg", "Mg", "Mg", "Mg", "Mg", "Mg", "Mg", "Mg", "Mg", "Mg", "Mg", "Mg", "Mg", "Mg", "Mg", "Mg", "Mg", "Mg", "Mg", "Mg", "Mg", "Mg", "Mg", "Mg", "Mg", "Mg", "Mg", "Mg", "Mg", "Mg", "Mg", "Mg", "Mg", "Mg", "Mg", "Mg", "Mg", "Mg", "Mg", "Mg", "Mg", "Mg", "Mg", "Mg", "Mg", "Mg", "Mg", "Mg"], "positions_A": [[-19.514, 7.183, 21.459], [-17.451, 8.845, 22.509], [-21.745, 10.752, 21.798], [-19.336, 12.146, 22.369], [-15.263, 7.72, 21.034], [-13.718, 8.631, 23.312], [-18.444, 10.389, 20.245], [-15.734, 12.058, 21.909], [-20.691, 13.78, 20.408], [-17.778, 15.554, 21.58], [-11.57, 7.385, 21.912], [-9.066, 8.264, 22.908], [-13.239, 10.78, 21.489], [-11.255, 11.832, 23.269], [-15.1, 14.692, 21.074], [-13.615, 15.525, 23.393], [0.043, 0.007, 18.928], [-1.974, 2.493, 18.821], [-6.117, -0.531, 18.776], [-4.051, 4.969, 19.0], [-8.265, 1.938, 18.832], [-6.097, 7.579, 18.871], [-10.162, 4.539, 18.926], [-3.005, 7.796, 17.908], [-3.02, -0.291, 17.89], [-9.229, 7.355, 17.721], [-5.009, 2.172, 17.817], [-9.178, -0.775, 17.872], [-7.177, 4.855, 17.824], [-11.2, 1.768, 17.867], [-11.194, 5.792, 16.076], [-1.018, 1.259, 16.076], [-5.088, -1.763, 16.076], [-3.053, 3.777, 16.076], [-7.124, 0.755, 16.076], [-5.088, 6.295, 16.076], [-9.159, 3.274, 16.076], [-2.035, 6.547, 15.117], [-4.071, 9.065, 15.117], [-8.141, 6.043, 15.117], [-4.071, 1.007, 15.117], [-8.141, -2.014, 15.117], [-6.106, 3.525, 15.117], [-10.177, 0.504, 15.117], [-10.177, 4.532, 13.26], [0.0, 0.0, 13.26], [-6.106, 7.554, 13.26], [-2.035, 2.518, 13.26], [-6.106, -0.504, 13.26], [-4.071, 5.036, 13.26], [-8.141, 2.014, 13.26], [-1.018, 5.288, 12.392], [-3.053, 7.806, 12.392], [-7.124, 4.784, 12.392], [-3.053, -0.252, 12.392], [-9.159, 7.302, 12.392], [-5.088, 2.266, 12.392], [-9.159, -0.755, 12.392], [-9.159, 3.274, 10.482], [-11.194, 5.792, 10.482], [-5.088, 6.295, 10.482], [-1.018, 1.259, 10.482], [-5.088, -1.763, 10.482], [-3.053, 3.777, 10.482], [-7.124, 0.755, 10.482], [-10.177, 0.504, 9.654], [-2.035, 6.547, 9.654], [-6.106, 3.525, 9.654], [-4.071, 9.065, 9.654], [-8.141, 6.043, 9.654], [-4.071, 1.007, 9.654], [-8.141, -2.014, 9.654], [-8.141, 2.014, 7.703], [-10.177, 4.532, 7.703], [-4.071, 5.036, 7.703], [0.0, 0.0, 7.703], [-6.106, 7.554, 7.703], [-2.035, 2.518, 7.703], [-6.106, -0.504, 7.703], [-9.159, -0.755, 6.939], [-1.018, 5.288, 6.939], [-5.088, 2.266, 6.939], [-3.053, 7.806, 6.939], [-7.124, 4.784, 6.939], [-3.053, -0.252, 6.939], [-9.159, 7.302, 6.939]]}}], "notes_on_the_results": {"notes": ["in the first cell, the atoms of the sheet's lowest plane lie from 1.36 to 3.03 Å over the contact's top plane, and the barriers are means over places that differ by up to 0.48 eV", "in the second cell, the atoms of the sheet's lowest plane lie from 1.37 to 3.03 Å over the contact's top plane, and the barriers are means over places that differ by up to 0.50 eV", "a bond in the sheet has changed by over 10%, so the barriers only say where the free sheet's edges would lie"]}, "run_times": ["starting structure from the learned potential PET-MAD, 2 runs (72 to 86 atoms): 51 to 86 s each on 16 vCPUs (AMD EPYC, Intel Xeon).", "r²SCAN+rVV10 relaxation in our DFT code, 2 runs (72 to 86 atoms): 711 to 1,423 s each on 16 vCPUs (AMD EPYC, Intel Xeon).", "r²SCAN+rVV10 single point in our DFT code, 2 runs (72 to 86 atoms): 62 to 94 s each on 60 vCPUs (AMD EPYC).", "r²SCAN+rVV10 single points on the whole and its two parts in our DFT code, 2 runs (72 to 86 atoms): 242 to 412 s each on 16 vCPUs (AMD EPYC, Intel Xeon).", "single point in r²SCAN+rVV10, in our DFT code, 2 runs (56 to 70 atoms): 23 to 43 s each on 16 vCPUs (AMD EPYC)."]}